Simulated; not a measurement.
{"formula": "MgAl", "space_group": "Pmma", "property": "optical response and colour of a metal", "method": {"name": "r²SCAN", "program": "dft", "known_error": "In our tests on 21 metals, its reflectance near 633 nm missed the measured one by 4 percentage points in the median, but by 19 to 28 in copper, TiN and AuAl₂, and in an earlier test by 38 in VN."}, "notes": ["The spectrum is that of independent particles, without local fields or spin–orbit coupling. The free electrons' damping isn't calculated, but taken as 0.1 eV. The transitions between bands are smeared by 0.1 eV, and their lifetimes, which would smooth peaks and dips, are left out.", "A reflectance is a flat surface's at normal incidence, and the colour is that of its mirror reflection in daylight. They and ε are means over polarisations. The film is free-standing and has that mean ε, and the sunlight is AM1.5G. The sphere is far smaller than the wavelength, and a value for a range is a mean over photon energy.", "The lowest plasmon is taken as the first energy at which ε₁ rises through zero with an ε₂ under 2, or under 5 if that zero is sharp. The strongest peak of energy loss can lie far higher. Over 8 eV ε₁ often grazes zero, so the plasmon can be many eV wide, and another zero could have counted. Its energy hasn't been tested against measurement."], "caution": "The crystal's structure or ground state is in some doubt; see the notes after the results.", "structure": {"cell": {"a": 4.885, "b": 2.975, "c": 5.178}, "sites": [["Mg", "2e", 0.25, 0, 0.1689], ["Al", "2f", 0.25, 0.5, 0.6577]], "relaxed_in": "r²SCAN", "starting_structure": "a calculated one from the Open Quantum Materials Database"}, "values": {"unscreened_plasma_energy_of_free_electrons_eV": 8.74, "least_unscreened_plasma_energy_over_polarisations_eV": 8.33, "polarisation_of_plasmon_and_onset": "none, as they are those of the mean ε", "lowest_plasmon_eV": 13.43, "interband_onset_eV": null, "reflectance_percent": {"450 nm": 87, "550 nm": 86, "633 nm": 86, "650 nm": 85}, "permittivity_at_633_nm": {"ε1": -41, "ε2": 25}, "interband_ε2": {"0.5 eV": 70, "0.75 eV": 67, "1 eV": 58, "1.25 eV": 39, "1.5 eV": 54, "2 eV": 23, "3 eV": 6.4, "5 eV": 1.2}, "plasmonic_quality_−ε1/ε2_at_633_nm": 1.6, "colour_CIELAB": {"L*": 94, "a*": 0, "b*": 0, "C*": 1}, "sunlight_absorbed_by_an_opaque_piece_percent": 15, "daylight_through_a_10_nm_film_percent": 12, "width_of_hyperbolic_range_eV": 0.0, "absorption_of_a_small_sphere_in_water_um2_per_um3": {"400 to 700 nm": 4.5, "700 to 1350 nm": 1.7}, "mean_interband_ε2_from_800_to_2500_nm": 55}, "ground_state": {"method": "r²SCAN", "program": "dft", "energy_above_hull_meV_per_atom": 36, "magnetic_order": "none"}, "notes_on_the_results": {"notes": ["The free electrons' plasma energy is 8.74 eV (9.2 along a, 8.6 along b and 8.3 along c). With the transitions between bands, the lowest plasmon lies at 13.43 eV, where the mean ε₁ rises through zero and ε₂, with the free electrons' part, is 0.05.", "Up to 8 eV, the mean ε₂ of the transitions between bands has a local peak of 54 at 1.5 eV. It is already over 1 at 0.3 eV, the lowest energy that is looked at, so no onset is given. A clear window, in which it stays under 1 just above the plasmon, is looked for only where the plasmon lies under 5 eV.", "At 633 nm, depending on the polarisation, it reflects 89% along a, 87% along b and 81% along c, a contrast of 7 points by the unrounded values.", "The absorption of a small sphere of it in water has no strong, clear peak between 0.5 and 5 eV, but rises to 60 μm² per μm³ by 5 eV. The sphere's plasmon needs ε₁ near −3.5 and a small ε₂.", "The remaining notes are on the crystal's structure and ground state.", "Another structure of this formula, one from the Materials Project in space group P4/mmm, lies 12 meV per atom below the crystal."]}, "run_times": {"this_property": ["r²SCAN single point with independent-particle optics (4 atoms, 792 k-points, 396-point k-mesh for the optics, 39 bands, k·p interpolation between the k-points): 35 s on 4 vCPUs (Intel Xeon)."]}}